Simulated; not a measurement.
{"formula": "CsBSe2", "space_group": "C2/c", "property": "Bader charges", "method": {"name": "r²SCAN+rVV10, with Bader's analysis of the density", "program": "our DFT code", "known_error": "In our tests on over 100 crystals, our DFT code's and VASP's mean charges of an element differed by 0.01 e in the median, and by about 0.3 e at most, in perchlorates, where our DFT code's match a calculation with all the electrons."}, "notes": ["A Bader charge is not an oxidation state: in a salt it's usually smaller, and in an alloy it also counts how the atoms share the space.", "Our own script averages the atoms' charges, and gives any maximum of the density on a bond between two like atoms of a non-metal or metalloid to those atoms.", "The remaining notes are on the crystal's structure and ground state.", "The gap in r²SCAN+rVV10 is typically 20 to 30% too narrow, by our tests."], "structure": {"cell": {"a": 7.071, "b": 12.513, "c": 5.604, "beta": 113.02}, "sites": [["Cs", "4e", 0, 0.1416, 0.25], ["B", "4e", 0, 0.5006, 0.25], ["Se", "8f", 0.1558, 0.4079, 0.0783]], "relaxed_in": "r²SCAN+rVV10", "starting_structure": "a calculated one from the Open Quantum Materials Database"}, "values": {"mean_charges_e": {"Cs": 0.81, "B": 0.83, "Se": -0.82}, "mean_basin_volumes_Å3": {"Cs": 37.7, "B": 6.9, "Se": 34.8}}, "ground_state": {"method": "r²SCAN+rVV10", "program": "our DFT code", "energy_above_hull_meV_per_atom": 21, "magnetic_order": "none"}, "run_times": {"this_property": ["Our DFT code, r²SCAN+rVV10 single point with Bader charges (8 atoms, 162 k-points): 44 s on 4 vCPUs (Intel Xeon)."]}}